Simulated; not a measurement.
{"formula": "LiDyP4O12", "space_group": "C2/c", "property": "electronic permittivity and Born charges", "method": {"name": "HSE06 perturbation theory, with the ions held, on the structure from r²SCAN", "program": "our DFT code", "known_error": "In our tests of HSE06 on 19 crystals without moments, the electronic permittivity was typically 2% from the measured one, and at worst 35% too low, but no tested crystal had 4f in the core."}, "notes": ["The indices and the reflectance, at normal incidence, hold well below the gap and above the vibrations, and the polarisability is by Clausius and Mossotti's relation. A single permittivity is a mean over directions, and the single index and the reflectance follow from the mean electronic permittivity. The principal indices are listed lowest first, and the birefringence is their spread.", "Tensors have x along a and y in the plane of a and b, and a Born tensor is that of the atom at its site's listed position, with a row for each direction of the field. An element's sites are numbered in the structure's order.", "The structure's stability wasn't tested in HSE06.", "The remaining notes are on the crystal's structure and ground state.", "Dy is calculated as trivalent, with its 4f electrons held in the core, so their moment and levels are left out. Its PAW file is pslibrary's, regenerated with an added f projector that was set by agreement with VASP.", "The gap in r²SCAN is usually too narrow, but the 4f levels that are left out, above all Pr's and Tb's, can really lie inside a wide gap, and make the real one narrower still."], "structure": {"cell": {"a": 16.247, "b": 7.015, "c": 9.567, "beta": 126.1}, "sites": [["Li", "4e", 0, 0.207, 0.25], ["Dy", "4e", 0, 0.7037, 0.25], ["P", "8f", 0.1372, 0.052, 0.1595], ["P", "8f", 0.1459, 0.3504, 0.597], ["O", "8f", 0.0647, 0.0028, 0.2025], ["O", "8f", 0.0698, 0.4167, 0.416], ["O", "8f", 0.1128, 0.2165, 0.0428], ["O", "8f", 0.128, 0.3842, 0.7303], ["O", "8f", 0.1563, 0.1257, 0.579], ["O", "8f", 0.2451, 0.0778, 0.3423]], "relaxed_in": "r²SCAN", "starting_structure": "a measured one from the Crystallography Open Database"}, "values": {"electronic_permittivity": 2.55, "refractive_index": 1.6, "principal_refractive_indices": [1.587, 1.595, 1.606], "birefringence": 0.019, "reflectance_below_the_gap": 0.053, "electronic_polarisability_Å3_per_formula_unit": 17.9, "electronic_permittivity_tensor": [[2.55, 0, 0.03], [0, 2.54, 0], [0.03, 0, 2.54]], "born_charges_e": [{"site": "Li", "mean": 1.11, "tensor": [[1.02, 0, -0.07], [0, 1.09, 0], [-0.05, 0, 1.21]]}, {"site": "Dy", "mean": 4.04, "tensor": [[4.13, 0, -0.28], [0, 3.85, 0], [-0.46, 0, 4.16]]}, {"site": "P1", "mean": 3.62, "tensor": [[3.65, 0.19, 0.77], [-0.02, 3.74, 0.4], [0.17, -0.34, 3.48]]}, {"site": "P2", "mean": 3.67, "tensor": [[3.68, 0.27, -0.06], [0.19, 3.85, -0.25], [0.68, -0.01, 3.49]]}, {"site": "O1", "mean": -1.57, "tensor": [[-2.16, -0.39, 0.21], [-0.27, -1.42, 0.04], [0.21, 0.11, -1.14]]}, {"site": "O2", "mean": -1.64, "tensor": [[-1.02, 0.04, -0.12], [0.05, -1.69, 0.61], [-0.19, 0.49, -2.19]]}, {"site": "O3", "mean": -1.61, "tensor": [[-1.07, -0.08, -0.14], [-0.15, -1.7, 0.63], [0.01, 0.69, -2.05]]}, {"site": "O4", "mean": -1.57, "tensor": [[-2.27, -0.12, 0.56], [-0.11, -1.14, -0.01], [0.4, -0.02, -1.3]]}, {"site": "O5", "mean": -1.71, "tensor": [[-1.09, -0.24, 0.07], [-0.32, -3.0, 0.36], [0.08, 0.22, -1.06]]}, {"site": "O6", "mean": -1.77, "tensor": [[-2.29, -0.43, -1.11], [-0.6, -1.11, -0.46], [-1.11, -0.25, -1.92]]}]}, "ground_state": {"method": "r²SCAN", "program": "our DFT code", "energy_above_hull_meV_per_atom": 0, "magnetic_order_without_4f_moments": "none"}, "run_times": {"this_property": ["Our DFT code, HSE06 single point (36 atoms, 8 k-points): 1.8 min on 16 vCPUs (Intel Xeon).", "Our DFT code, HSE06 DFPT permittivity and Born charges with their ground state (36 atoms, 8 k-points): 14 min on 16 vCPUs (Intel Xeon).", "Together these used 4.3 vCPU-hours."]}}